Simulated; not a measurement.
{"formula": "Mg6MnO8", "space_group": "Fm-3m", "property": "infrared spectrum", "method": {"name": "PBEsol+U (U = 3.9 eV on Mn), from the harmonic vibrations at Γ and the Born charges", "program": "dft", "known_error": "In our tests of r²SCAN on 200 measured infrared and Raman lines of 41 crystals, half of the frequencies were within 1.6% and nine in ten within 7%, soft ones worst, but no intensity was compared with a measurement; none of those tests was in PBEsol+U."}, "notes": ["By symmetry, the optical modes are A1g + Eg + 2T2g, seen in Raman spectra alone; 6T1u, seen in infrared spectra alone; and A2u + Eu + T1g + 3T2u, seen in neither.", "The magnetic order has less symmetry than the atoms, and the modes are averaged over its domains, so any splitting that it causes is left out.", "The lines are at their harmonic, transverse frequencies. Stability away from Γ wasn't calculated. Only some are described one by one, mostly the strongest. Intensities are areas, averaged over directions and for a mole of the formula as it's written. A relative one has the largest as 100, and is null where symmetry forbids the line. Only the main shares of the kinetic energy are given. A line with no motion named may still stretch bonds.", "The remaining notes are on the crystal's structure and ground state.", "In our tests on oxides, the gap in r²SCAN with a U missed measured ones by 0.5 eV on average, and was about as often too wide as too narrow.", "r²SCAN+U can choose the wrong magnetic order, or give one to a crystal that really has none."], "values": {"infrared_active_lines": 6, "strongest_line_cm-1": 417, "its_intensity_km_per_mol": 5269, "total_intensity_km_per_mol": 8537, "highest_polar_longitudinal_frequency_cm-1": 690, "lines": [{"frequency_cm-1": 211, "symmetry": "T2u", "relative_intensity": null, "raman_active": false, "kinetic_energy": "Mg 95%"}, {"frequency_cm-1": 260, "symmetry": "T1u", "relative_intensity": 4, "raman_active": false, "kinetic_energy": "Mn 42%, Mg 42%, O 15%"}, {"frequency_cm-1": 365, "symmetry": "T1u", "relative_intensity": 16, "raman_active": false, "kinetic_energy": "Mg 82%, O 16%"}, {"frequency_cm-1": 417, "symmetry": "T1u", "relative_intensity": 100, "raman_active": false, "kinetic_energy": "Mg 69%, O 31%"}, {"frequency_cm-1": 433, "symmetry": "T1u", "relative_intensity": 20, "raman_active": false, "kinetic_energy": "O 59%, Mg 39%"}, {"frequency_cm-1": 579, "symmetry": "T1u", "relative_intensity": 21, "raman_active": false, "kinetic_energy": "O 44%, Mn 33%, Mg 23%", "motion": "stretches Mn–O"}, {"frequency_cm-1": 592, "symmetry": "A1g", "relative_intensity": null, "raman_active": true, "kinetic_energy": "O 100%", "motion": "stretches Mn–O"}], "all_absorbing_lines_cm-1": [260, 365, 417, 433, 532, 579], "their_relative_intensities": [4, 16, 100, 20, 0, 21]}, "structure": {"cell": {"a": 8.367}, "sites": [["Mg", "24d", 0, 0.25, 0.25], ["Mn", "4a", 0, 0, 0], ["O", "8c", 0.25, 0.25, 0.25], ["O", "24e", 0.2287, 0, 0]], "relaxed_in": "r²SCAN+U (U = 1.7 eV on Mn)", "starting_structure": "a calculated one from the Open Quantum Materials Database"}, "ground_state": {"method": "r²SCAN+U", "program": "dft", "energy_above_hull_meV_per_atom": 0, "magnetic_order": "antiferromagnetic"}, "notes_on_the_results": {"notes": ["Perturbation theory here doesn't take r²SCAN+U with spin, so the crystal was relaxed again in PBEsol+U, with a U of 3.9 eV on Mn. These results are for that crystal, and the structure that is given is the one from which it began. The new cell is 0.6% larger, and its gap on the k-mesh is 2.85 eV.", "The Born charges, as means over directions and each element's atoms, are 1.97 for Mg, 2.75 for Mn and −1.82 for O. A flat surface's strongest phonon polariton, at which the permittivity is −1, lies at 654 cm⁻¹."]}, "run_times": {"this_property": ["PBEsol+U single point (30 atoms, 32 k-points, spin-polarised): 15 s on 4 vCPUs (AMD EPYC).", "PBEsol+U single point (30 atoms, 196 k-points, spin-polarised): 22 s on 16 vCPUs (AMD EPYC).", "PBEsol+U relaxation (30 atoms, 32 k-points, spin-polarised, 4 steps): 18 s on 16 vCPUs (AMD EPYC).", "PBEsol+U single point with band energies, 3 runs (30 atoms, 196 k-points, spin-polarised): from 17 s (bands at 28 k-points) to 45 s (bands at 41 k-points) on 16 vCPUs, summing to 90 s.", "PBEsol+U DFPT Γ-point phonons, permittivity and Born charges with their ground state (30 atoms, 64 k-points, spin-polarised): 24 min on 16 vCPUs (AMD EPYC).", "Together these used 6.9 vCPU-hours."]}}